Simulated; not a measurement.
{"formula": "Y4P3Te", "space_group": "P6_3/mmc", "property": "Bader charges", "method": {"name": "r²SCAN, with Bader's analysis of the density", "program": "our DFT code", "known_error": "In our tests on over 100 crystals, our DFT code's and VASP's mean charges of an element differed by 0.01 e in the median, and by about 0.3 e at most, in perchlorates, where our DFT code's match a calculation with all the electrons."}, "notes": ["A Bader charge is not an oxidation state: in a salt it's usually smaller, and in an alloy it also counts how the atoms share the space.", "Our own script averages the atoms' charges, and gives any maximum of the density on a bond between two like atoms of a non-metal or metalloid to those atoms.", "Electrons between the atoms, as in an electride, count as an atom's unless the density has a maximum there.", "The values leave out spin–orbit coupling."], "structure": {"cell": {"a": 4.08, "c": 27.097}, "sites": [["Y", "4e", 0, 0, 0.1729], ["Y", "4f", "1/3", "2/3", 0.0576], ["P", "2a", 0, 0, 0], ["P", "4f", "1/3", "2/3", 0.6197], ["Te", "2c", "1/3", "2/3", 0.25]], "relaxed_in": "r²SCAN", "starting_structure": "a calculated one from the Alexandria database"}, "values": {"mean_charges_e": {"Y": 1.81, "P": -1.95, "Te": -1.37}, "mean_basin_volumes_Å3": {"Y": 15.5, "P": 31.3, "Te": 39.5}}, "ground_state": {"method": "r²SCAN", "program": "our DFT code", "energy_above_hull_meV_per_atom": 0, "magnetic_order": "none"}, "run_times": {"this_property": ["Our DFT code, r²SCAN single point with Bader charges (16 atoms, 288 k-points): 35 s on 4 vCPUs (AMD EPYC)."]}}